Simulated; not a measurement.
{"formula": "W6AlGe", "space_group": "Pm-3", "property": "relaxed structure and formation energy", "method": {"name": "r²SCAN", "program": "our DFT code", "known_error": "On alloys and other crystals with few anions or none in our tests, it missed measured formation enthalpies by 0.05 eV per atom and volumes by 1.5% on average. Its competing phases and elements may have used any of our builds. Put on one zero, their energies agreed within 0.13 meV per atom in nine of ten, but about one magnetic run in fifty ended in another state."}, "notes": ["A learned potential took the relaxation's first steps, and DFT finished it. No distortion of lower symmetry was looked for, except any that an order of spins or orbitals brings, so the crystal may be unstable against one.", "The values with spin–orbit coupling rest on a further run, with no atom moved. All the others leave it out. In our tests on six compounds, our DFT code and VASP differed by 0.01 eV per atom on average in the coupling's effect on the formation energy.", "The hull is built from a list of measured and predicted phases of these elements, in the same method. Most of those were relaxed by a learned potential and then loosely by DFT, which in a few left the potential's cell as it was.", "In our tests the cohesive energies of 22 transition metals missed by 0.4 eV per atom on average, and a compound carries its elements' errors in proportion.", "The states at the Fermi level are averaged over about 0.1 eV.", "The formation energy is relative to bcc W, fcc Al and diamond Ge.", "Our list of phases has no other structure of this formula, so none was compared."], "values": {"formation_energy_eV_per_atom": 0.026, "energy_above_hull_meV_per_atom": 67, "cohesive_energy_eV_per_atom": 6.88, "band_gap_eV": 0.0, "states_at_fermi_level_per_eV_per_atom": 0.44, "unenhanced_sommerfeld_coefficient_mJ_per_K2_per_mol_of_atoms": 1.04, "density_g_per_cm3": 16.3, "volume_Å3_per_atom": 15.31, "magnetic_order": "none", "formation_energy_with_spin_orbit_eV_per_atom": 0.047, "band_gap_with_spin_orbit_eV": 0.0, "states_at_fermi_level_with_spin_orbit_per_eV_per_atom": 0.46, "dimensions_of_bonding": 3, "is_polar": false, "nearest_neighbours_Å": {"W–W": 2.48, "W–Al": 2.78, "W–Ge": 2.78}, "neighbours": {"W": "10 W (1 at 2.48, 1 at 2.49 and 8 at 3.04 Å), 2 Al at 2.78 Å and 2 Ge at 2.78 Å", "Al": "12 W at 2.78 Å [icosahedron]", "Ge": "12 W at 2.78 Å [icosahedron]"}, "lowest_mixture_of_other_formulas": [{"formula": "W3Al", "space_group": "Pm-3n", "share_of_atoms": 0.5, "formation_energy_eV_per_atom": -0.082, "structure_is_by_analogy": true}, {"formula": "W", "share_of_atoms": 0.375}, {"formula": "Ge", "share_of_atoms": 0.125}], "energy_above_that_mixture_meV_per_atom": 67}, "structure": {"cell": {"a": 4.967}, "sites": [["W", "6f", 0.2495, 0, 0.5], ["Al", "1a", 0, 0, 0], ["Ge", "1b", 0.5, 0.5, 0.5]], "relaxed_in": "r²SCAN", "before_relaxation": {"source": "a guess, made by putting other elements into a structure that a learned potential had relaxed, and scaling its cell", "space_group": "Pm-3", "cell": {"a": 4.982}, "sites": [["W", "6f", 0.2494, 0, 0.5], ["Al", "1a", 0, 0, 0], ["Ge", "1b", 0.5, 0.5, 0.5]]}}, "notes_on_the_results": {"notes": ["No lower state came from starting with parallel spins."]}, "run_times": {"relaxation_and_ground_state": ["The learned potential PET-MAD, first guess at the structure, which DFT may not use (8 atoms): 13 s on 4 vCPUs (AMD EPYC).", "Our DFT code, r²SCAN single point, 5 runs (8 atoms): from 6 s (5×5×5 k-mesh, spin-polarised) to 9 s (250 k-points, spin-polarised, light settings) on 4 vCPUs (AMD EPYC), summing to 37 s.", "Our DFT code, r²SCAN relaxation (8 atoms, 432 k-points, 5 steps): 11 s on 4 vCPUs (AMD EPYC).", "Our DFT code, r²SCAN single point with band energies (8 atoms, 432 k-points, bands at 139 k-points): 14 s on 4 vCPUs (AMD EPYC).", "Our DFT code, r²SCAN single point with density of states (8 atoms, 128 k-points, 1,024-point k-mesh for the density of states): 11 s on 4 vCPUs (AMD EPYC).", "Our DFT code, r²SCAN+SOC single point with density of states (8 atoms, 128 k-points, 1,024-point k-mesh for the density of states): 11 s on 16 vCPUs (AMD EPYC).", "Together these used 8.7 vCPU-minutes."]}}